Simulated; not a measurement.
{"film": "amorphous InGaZnO₄ of low density (4.75 g/cm³)", "defect": "an oxygen vacancy", "method": "Plane-wave PAW DFT in VASP 6.6.1, with the potentials In_d, Ga_d_GW, Zn, O and H, at 450 eV, in a periodic amorphous cell of about 72 metal atoms, made self-consistent at the one k-point (¼, ¼, ¼). Each run begins with a rough one in PBEsol, which in a charged cell gives a BRMIX warning, as it starts from neutral atoms. Every run is a single point at a structure that r²SCAN relaxed in our DFT code, in a cell that a learned potential had quenched. A defect's structure is a minimum from a search about one site. It needn't be the lowest there, nor its charge the stable one. The cell has one defect for about 100 O, and a uniform background cancels any charge. Its O are matched to the perfect film's by the least movement, which also names any vacant site, and a distance from the defect is from the nearest of that site and its H. r²SCAN and LAK are meta-GGAs, and HSE06 is a screened hybrid. A shift is a core electron's binding energy, as XPS sees it, less its element's mean in the perfect cell. An initial-state shift has no hole, and is that of the depth of r²SCAN's 1s level, for the metals too. A shift with the hole comes from the cost in total energy of taking an electron from one atom's O 1s, In 3d, Ga 2p or Zn 2p shell and out of the cell, while the valence electrons relax, without spin, and the atoms and the other core electrons are held. That cost less the 1s level's depth is set against its mean over eight O, or two atoms of that metal, drawn at random from the perfect cell, and the difference is added to the initial-state shift. A defect's cell is aligned with the perfect one on the levels of the half of the atoms that lie furthest from the defect. The atoms described are any hydroxyl's O, the nearest metal to any H on metal and, where electrons are trapped, the nearby metal or pair of metals whose spheres gain most s electrons in r²SCAN. Beside an H, those must also match the metals that hold the electrons in our DFT code. If that leaves no O or no metal, the most changed one is added, which is that within 4 Å whose 1s level the defect moves most, up or down. In, Ga and Zn count as bonded to O within 2.65, 2.35 and 2.5 Å, and to H within 2.45, 2.2 and 2.25, and H to O within 1.3.", "film's_making": "The film is modelled by 8 cubic, periodic and stoichiometric cells of 168 atoms, with no surface and no hydrogen of their own. A learned potential cooled each from a melt, at 10 K/ps from 1,900 to 700 K, in a swollen box that it then released, which left it less dense, with wider voids. r²SCAN relaxed the cells to zero pressure, though a cube keeps a shear stress of about 1 GPa, and aged them: it put a vacancy (neutral, and +2) or a proton at each O, or a hydride beside each metal atom, relaxed, undid that and relaxed again, and kept any form that was over 0.04 eV lower with no O–O or metal–metal bond. A wider search can still find lower ones. A sputtered or ALD film isn't made so, and its structure may differ.", "known_errors": "An initial-state shift can have the wrong sign beside a defect: in our first 450 or so defects, r²SCAN's hole added 0.4 to 1.0 eV at a hydroxyl, and took 0.3 to 1.0 eV from a metal with trapped electrons, 0.2 ± 0.1 from a hydride's metal and 0.1 ± 0.2 from an O beside a vacancy. Beside a charged defect that was alone, with no free carriers, the shifts would be roughly 0.2 eV higher for each positive charge and lower for each negative one, which can be 100% of them, and that isn't added. The few drawn atoms leave the zero of the shifts with a hole unsure by about 0.04 eV, or 8% of a shift of 0.5 eV. In five defects' cells, a cutoff of 600 eV or four k-points moved r²SCAN's shifts by at most 0.01 eV, or 2% of their mean size. Between gases, such shifts were within about 5% of those of PySCF with all electrons, though each metal had only two or three gases. No larger cell was tried, and no second code has repeated a film.", "lab_check": "Against hydroxyls' measured O 1s shifts in eight crystalline hydroxides and oxyhydroxides, r²SCAN's were 14% (0.16 eV) off on average, mostly too small, which passes our bar of 25%. LAK's and HSE06's were 12% off. In amorphous InGaZnO₄, ZnGa₂O₄ and ZnAl₂O₄, seven separations of O 1s from a metal's line, less the same in that metal's own oxide, were 92% (0.23 eV) off in r²SCAN, which misses that bar, though the sources themselves scatter by 0.1 to 0.3 eV. The shifts of metal–metal bonds in GaSe and InSe had the right sign and were 33% too small, but are too few for a test. No shift at a vacancy or a hydride was checked.", "series": "XPS shifts: oxygen vacancies in amorphous InGaZnO₄ of low density (4.75 g/cm³)", "cell": {"name": "cell 4, site 97", "atoms_with_no_defect": "In24 Ga24 Zn24 O96", "side_Å": 13.71, "film's_density_g/cm³": 4.75}, "charge": "+2", "metals_about_the_vacant_site_in_the_perfect_film": "In2Zn", "atoms_within_4_Å_of_the_defect_or_described_below,_by_their_numbers_in_this_cell,_xyz_in_Å": "the vacant site: 0.00 0.00 0.00; O 76: -2.20 -0.80 0.59; Zn 71: 1.24 -0.18 2.08; Zn 55: -1.08 -2.00 1.66; In 13: -2.21 -1.12 -1.44; O 131: 0.85 -2.01 1.87; O 89: 2.65 0.87 1.59; O 74: -0.64 -2.30 -2.26; O 94: -2.37 0.52 -2.53; O 127: 3.15 -1.70 -0.21; Ga 42: -3.27 -0.31 2.03; O 137: 0.67 0.14 3.85; Zn 50: 2.32 -3.06 0.93; O 145: -2.02 -1.14 3.25", "about_this_form": ["The film doesn't go back once this defect is undone, so its changes include a lasting rearrangement."], "atoms": [{"line": "O 1s of atom 89", "is": "the most changed O within 4 Å", "neighbours_(and_how_many_O_each_metal_has)": "Zn at 1.83 Å (3 O), Ga at 1.88 Å (4 O), In at 2.08 Å (4 O)", "from_the_defect_Å": 3.21, "in_the_perfect_film": "Ga at 1.83 Å (4 O), Zn at 1.94 Å (4 O), In at 2.08 Å (4 O)", "moved_from_there_Å": 0.81, "initial-state_shift_in_r²SCAN_eV": 0.49, "of_which_the_change_from_the_perfect_film_eV": 0.77, "shift_with_the_hole_eV": {"r²SCAN": 0.52, "LAK": 0.54, "HSE06": 0.54}}, {"line": "Zn 2p of atom 71", "is": "the most changed metal within 4 Å", "neighbours": "O at 1.83, 1.88 and 1.88 Å; nearest metal Zn at 2.95 Å", "from_the_defect_Å": 2.43, "in_the_perfect_film": "O at 1.90, 1.94, 2.05 and 2.06 Å; nearest metal Zn at 2.77 Å", "moved_from_there_Å": 0.7, "initial-state_shift_in_r²SCAN_eV": 0.79, "of_which_the_change_from_the_perfect_film_eV": 0.69, "shift_with_the_hole_eV": {"r²SCAN": 0.73, "LAK": 0.74, "HSE06": 0.79}}], "other_atoms_within_4_Å": {"columns": "the atom (and its neighbours), its distance from the defect in Å, its initial-state shift in r²SCAN, and the change in that from the perfect film, in eV", "rows": ["O 76 (InGaZn, was InGa2Zn) 2.42 0.25 -0.40", "Zn 55 (4 O) 2.81 0.36 -0.29", "In 13 (4 O, was 5 O) 2.86 0.16 0.06", "O 131 (Zn4) 2.87 0.55 0.65", "O 74 (In2Ga) 3.28 0.92 0.47", "O 94 (InZn2) 3.51 -0.37 0.07", "O 127 (InGaZn) 3.59 0.73 0.34", "Ga 42 (4 O) 3.86 0.41 -0.02", "O 137 (GaZn2) 3.91 0.04 0.36", "Zn 50 (4 O) 3.95 0.31 0.23", "O 145 (Ga2Zn) 3.99 0.43 -0.10"]}, "initial-state_shifts_in_r²SCAN_of_the_cell's_95_O": {"mean_change_from_the_perfect_film_of_the_8_within_4_Å_eV": 0.27, "greatest_eV": {"here": 1.15, "at_the_same_sites_in_the_perfect_film": 0.94}, "number_over_+0.8_eV": {"here": 5, "at_the_same_sites_in_the_perfect_film": 2}}, "rough_addition_to_the_shifts_beside_the_defect_if_it_were_alone,_with_no_background_or_free_carriers,_as_a_point_charge_in_the_film's_calculated_static_permittivity_eV": 0.61, "mean_seconds_for_one_hole_on_16_vCPUs,_with_the_last_two_starting_from_r²SCAN's_orbitals": {"the start in PBEsol": 498, "r²SCAN": 522, "LAK": 548, "HSE06": 2790}, "run_times": ["r²SCAN ground state, with core levels and field gradients, in VASP, 2 runs (167 to 168 atoms): 566 to 698 s each on 16 vCPUs (Intel Xeon).", "single points with a core hole in r²SCAN, then LAK, then HSE06, in VASP, 2 runs (167 atoms): 4,342 to 4,379 s each on 16 vCPUs (AMD EPYC, Intel Xeon).", "LAK ground state, with core levels and field gradients, in VASP (167 atoms): 713 s on 16 vCPUs (AMD EPYC).", "HSE06 ground state, with core levels and field gradients, in VASP (167 atoms): 2,976 s on 16 vCPUs (AMD EPYC)."]}